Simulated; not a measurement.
{"formula": "La5AlSn2", "space_group": "I4/mcm", "property": "electric field gradients and quadrupole couplings", "method": {"name": "r²SCAN", "program": "dft", "known_error": "These runs use the DFT code's usual PAW data, as the ground state did."}, "notes": ["The gradients are for atoms at rest. Vzz is the tensor's principal value of largest size. A coupling is the size of eQVzz/h, for the isotope's tabulated quadrupole moment Q (Stone, IAEA, INDC(NDS)-0833, 2021). A site's number counts its element's sites in the structure's order.", "Spin–orbit coupling is left out, which can move the gradients at and beside Sn. In our tests it moved some heavy elements' by next to nothing, and Bi's in Bi₂Se₃ by over half.", "The gradients are those of the magnetic state, whose order, uneven filling of the orbitals or slight distortion can give a site a gradient or an asymmetry that the structure's symmetry forbids. Where it makes a site's atoms differ, the largest is given. An NQR line leaves out the hyperfine field of that order, which would split it."], "caution": "Some of these results are doubtful; see the notes after them.", "structure": {"cell": {"a": 8.568, "c": 14.2}, "sites": [["La", "4c", 0, 0, 0], ["La", "16l", 0.1727, 0.6727, 0.1535], ["Al", "4a", 0, 0, 0.25], ["Sn", "8h", 0.373, 0.873, 0]], "relaxed_in": "r²SCAN", "starting_structure": "a guess, made by putting other elements into a known structure and scaling its cell"}, "values": {"sites": {"La1": {"Vzz_1e21_V_per_m2": 7.91, "asymmetry": 0.0, "isotope": "139La", "quadrupole_coupling_size_MHz": 39.4, "highest_NQR_line_MHz": 8.45}, "La2": {"Vzz_1e21_V_per_m2": 12.8, "asymmetry": 0.45, "isotope": "139La", "quadrupole_coupling_size_MHz": 63.7, "highest_NQR_line_MHz": 13.4}, "Al": {"Vzz_1e21_V_per_m2": -0.17, "asymmetry": 0.0, "Vzz_axis": "along c (towards a neighbouring La)", "isotope": "27Al", "quadrupole_coupling_size_MHz": 0.614, "highest_NQR_line_MHz": 0.184}, "Sn": {"Vzz_1e21_V_per_m2": 13.2, "asymmetry": 0.64}}}, "ground_state": {"method": "r²SCAN", "program": "dft", "energy_above_hull_meV_per_atom": 58, "magnetic_order": "ferromagnetic", "kind_of_order_is_decided_in_this_method": false}, "notes_on_the_results": {"notes": ["At Al, a coarser mesh of k-points changes the gradient by 9%.", "By Löwdin's projections in the DFT code, Al's p orbital along the axis of Vzz holds 0.86 electrons, and the two across it 0.82 each on average. These counts move charge from anions to cations, so they compare only between sites with like neighbours, and to about 0.03 electron. In our tests an imbalance of under 0.2 electron followed the gradient poorly.", "At La1, La2 and Sn, a coarser mesh of k-points may change the gradient by up to a quarter, or by 0.04 × 10²¹ V/m² where it is small.", "The remaining notes are on the crystal's structure and ground state.", "The magnetic order is undecided, since the lowest states are too close to rank with confidence. DFT often gives a metal weak moments that the real one lacks, so this one's may not be real."]}, "run_times": {"this_property": ["r²SCAN single point with electric field gradients (16 atoms, 432 k-points, spin-polarised): 4.5 min on 16 vCPUs (Intel Xeon).", "r²SCAN single point with electric field gradients on a coarser k-mesh as a check (16 atoms, 200 k-points, spin-polarised): 2.8 min on 4 vCPUs (Intel Xeon).", "r²SCAN single point, 2 runs (16 atoms, 200 k-points, spin-polarised): 52 s to 3.1 min each on 16 vCPUs (AMD EPYC).", "Together these used 2.5 vCPU-hours."]}}